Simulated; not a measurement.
{"formula": "V3CSb", "space_group": "Cmcm", "property": "electric field gradients and quadrupole couplings", "method": {"name": "r²SCAN", "program": "dft", "known_error": "In our tests on 74 crystals, none a known magnet or with a U, 83 quadrupole couplings lay typically 10% from the measured ones, but small ones can be far off, and in four salts with nearly degenerate d orbitals Fe's Mössbauer splittings were mostly 1.6 to 3 times too large."}, "notes": ["The gradients are for atoms at rest. Vzz is the tensor's principal value of largest size. A coupling is the size of eQVzz/h, for the isotope's tabulated quadrupole moment Q (Stone, IAEA, INDC(NDS)-0833, 2021). A site's number counts its element's sites in the structure's order.", "Spin–orbit coupling is left out, which can move the gradients at and beside Sb. In our tests it moved some heavy elements' by next to nothing, and Bi's in Bi₂Se₃ by over half.", "The gradients are those of the magnetic state, whose order, uneven filling of the orbitals or slight distortion can give a site a gradient or an asymmetry that the structure's symmetry forbids. Where it makes a site's atoms differ, the largest is given. An NQR line leaves out the hyperfine field of that order, which would split it."], "caution": "Some of these results are doubtful; see the notes after them.", "structure": {"cell": {"a": 3.121, "b": 11.067, "c": 7.948}, "sites": [["V", "4c", 0, 0.0292, 0.25], ["V", "8f", 0, 0.3866, 0.0493], ["C", "4a", 0, 0, 0], ["Sb", "4c", 0, 0.7387, 0.25]], "relaxed_in": "r²SCAN", "starting_structure": "a calculated one from the Alexandria database"}, "values": {"sites": {"V1": {"Vzz_1e21_V_per_m2": -9.01, "asymmetry": 0.21, "isotope": "51V", "quadrupole_coupling_size_MHz": 11.3, "highest_NQR_line_MHz": 2.42}, "V2": {"Vzz_1e21_V_per_m2": 1.47, "asymmetry": 0.08, "isotope": "51V", "quadrupole_coupling_size_MHz": 1.85, "highest_NQR_line_MHz": 0.396}, "C": {"Vzz_1e21_V_per_m2": -0.26, "asymmetry": 0.31}, "Sb": {"Vzz_1e21_V_per_m2": 18.1, "asymmetry": 0.46, "Vzz_axis": "along a", "isotope": "121Sb", "quadrupole_coupling_size_MHz": 237, "highest_NQR_line_MHz": 68.5}}}, "ground_state": {"method": "r²SCAN", "program": "dft", "energy_above_hull_meV_per_atom": 92, "magnetic_order": "antiferromagnetic"}, "notes_on_the_results": {"notes": ["By Löwdin's projections, Sb's p orbital along the axis of Vzz holds 1.10 electrons, and the two across it 1.32 each on average. These counts move charge from anions to cations, so they compare only between sites with like neighbours, and to about 0.03 electron. In our tests such counts followed large changes of a gradient, but not always those of about 10%.", "At V1, V2 and C, a coarser mesh of k-points may change the gradient by up to a quarter, or by 0.04 × 10²¹ V/m² where it is small.", "The remaining notes are on the crystal's structure and ground state.", "Only some starts reach its moments, and DFT often gives such a metal moments that the real one lacks, so this one's may not be real."]}, "run_times": {"this_property": ["r²SCAN single point with electric field gradients, 2 runs (20 atoms, spin-polarised): 2.1 min (360 k-points) and 2.2 min (700 k-points) on 16 vCPUs (AMD EPYC).", "r²SCAN single point (20 atoms, 400 k-points, spin-polarised): 2.1 min on 16 vCPUs (AMD EPYC).", "Together these used 1.7 vCPU-hours."]}}